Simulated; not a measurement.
{"formula": "NbWNi14", "space_group": "P4/mmm", "property": "electric field gradients and quadrupole couplings", "method": {"name": "r²SCAN", "program": "our DFT code", "known_error": "In our tests on 74 crystals, none a known magnet or with a U, 83 quadrupole couplings lay typically 10% from the measured ones, but small ones can be far off, and in four salts with nearly degenerate d orbitals Fe's Mössbauer splittings were mostly 1.6 to 3 times too large."}, "notes": ["The gradients are for atoms at rest. Vzz is the tensor's principal value of largest size. A coupling is the size of eQVzz/h, for the isotope's tabulated quadrupole moment Q (Stone, IAEA, INDC(NDS)-0833, 2021). A site's number counts its element's sites in the structure's order.", "Spin–orbit coupling is left out, which can move the gradients at and beside W. In our tests it moved some heavy elements' by next to nothing, and Bi's in Bi₂Se₃ by over half.", "We haven't compared a gradient at W with measurement, so the known error doesn't cover it.", "The gradients are those of the magnetic state, whose order, uneven filling of the orbitals or slight distortion can give a site a gradient or an asymmetry that the structure's symmetry forbids. Where it makes a site's atoms differ, the largest is given. An NQR line leaves out the hyperfine field of that order, which would split it.", "The remaining notes are on the crystal's structure and ground state.", "r²SCAN can give a metal moments that are too large, or that the real one lacks, and can choose the wrong order."], "caution": "Some of these results are doubtful; see the notes after them.", "structure": {"cell": {"a": 5.06, "c": 6.979}, "sites": [["Nb", "1a", 0, 0, 0], ["W", "1c", 0.5, 0.5, 0], ["Ni", "1b", 0, 0, 0.5], ["Ni", "1d", 0.5, 0.5, 0.5], ["Ni", "2e", 0, 0.5, 0.5], ["Ni", "2f", 0, 0.5, 0], ["Ni", "8r", 0.2522, 0.2522, 0.2556]], "relaxed_in": "r²SCAN", "starting_structure": "a calculated one from the Alexandria database"}, "values": {"sites": {"Nb": {"Vzz_1e21_V_per_m2": -0.69, "asymmetry": 0.0, "Vzz_axis": "along c", "isotope": "93Nb", "quadrupole_coupling_size_MHz": 5.32, "highest_NQR_line_MHz": 0.887}, "W": {"Vzz_1e21_V_per_m2": 0.54, "asymmetry": 0.0}, "Ni1": {"Vzz_1e21_V_per_m2": -5.54, "asymmetry": 0.0, "isotope": "61Ni", "quadrupole_coupling_size_MHz": 21.7, "highest_NQR_line_MHz": 10.8}, "Ni2": {"Vzz_1e21_V_per_m2": -5.66, "asymmetry": 0.0, "isotope": "61Ni", "quadrupole_coupling_size_MHz": 22.2, "highest_NQR_line_MHz": 11.1}, "Ni3": {"Vzz_1e21_V_per_m2": -1.02, "asymmetry": 0.13, "isotope": "61Ni", "quadrupole_coupling_size_MHz": 4.0, "highest_NQR_line_MHz": 2.01}, "Ni4": {"Vzz_1e21_V_per_m2": -3.91, "asymmetry": 0.41, "isotope": "61Ni", "quadrupole_coupling_size_MHz": 15.3, "highest_NQR_line_MHz": 7.88}, "Ni5": {"Vzz_1e21_V_per_m2": 1.39, "asymmetry": 0.53, "isotope": "61Ni", "quadrupole_coupling_size_MHz": 5.45, "highest_NQR_line_MHz": 2.85}}}, "ground_state": {"method": "r²SCAN", "program": "our DFT code", "energy_above_hull_meV_per_atom": 37, "magnetic_order": "ferromagnetic"}, "notes_on_the_results": {"notes": ["The gradient at Ni1, Ni2, Ni3, Ni4 and Ni5 is less sure than the known error says. In our repeats of gradients over 0.3 × 10²¹ V/m² that passed our other checks, our DFT code's and VASP's sizes differed by over a quarter at 17 of 48 sites of Ni and 12 of 44 of Ir, against 4% of all others.", "At W, Ni1, Ni2, Ni3, Ni4 and Ni5, a coarser mesh of k-points may change the gradient by up to a quarter, or by 0.04 × 10²¹ V/m² where it is small."]}, "run_times": {"this_property": ["Our DFT code, r²SCAN single point with electric field gradients, 2 runs (16 atoms, spin-polarised): 44 s (490 k-points) and 2.6 min (1,134 k-points) on 16 vCPUs.", "Our DFT code, r²SCAN single point (16 atoms, 1,176 k-points, spin-polarised): 94 s on 16 vCPUs (AMD EPYC).", "Together these used 79 vCPU-minutes."]}}